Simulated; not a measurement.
{"formula": "ZnGeP2", "space_group": "I-42d", "property": "a U for most anions' p and metals' d shells, and the gap", "method": {"name": "ACBN0, starting from the crystal as relaxed in r²SCAN", "program": "Octopus 16.4; Quantum ESPRESSO 7.5", "run_in": "PBEsol+U by ACBN0", "as_run": ["Octopus calculated a U, less its J, for each shell below, from its own orbitals and occupations by ACBN0, self-consistently in PBEsol, without spin or spin–orbit coupling and with no atom moved."], "by_quantity": ["band gap: PBEsol with ACBN0's U's"], "in_general": "ACBN0 gives most anions' p shells and most metals' filled or filling d shells a U, from their Hartree–Fock energy, self-consistently in PBEsol without spin–orbit coupling. Its orbitals aren't orthogonalised, which can change gaps by 1 eV. A magnet starts from its ground state's order, and its orbitals' states aren't searched. On 67 crystals, four magnetic, our tests missed measured gaps by 0.5 eV on average, and by up to 2.4. Octopus calculates the U's and the bands, and Quantum ESPRESSO checks the gap with the same U's. Our own scripts read the gaps from them."}, "notes": ["Octopus calculated a U, less its J, for each shell below, from its own orbitals and occupations by ACBN0, self-consistently in PBEsol, without spin or spin–orbit coupling and with no atom moved.", "Hubbard U: Ge 3d 20.75, Zn 3d 17.79 and P 3p 3.14 eV. No other shell gets one. A state counts towards a U by its share on that shell, so the U is smaller, often by half, where the shell's band mixes with another.", "The band edges were sought on the k-mesh, and at the ground state's own edges and nearest valleys."], "values": {"band_gap_by_ACBN0_in_eV": 1.49, "mean_U_of_the_most_electronegative_anion's_p_shell_by_ACBN0_in_eV": 3.1}, "structure": {"cell": {"a": 5.447, "c": 10.73}, "sites": [["Zn", "4a", 0, 0, 0], ["Ge", "4b", 0, 0, 0.5], ["P", "8d", 0.2542, 0.25, 0.125]], "relaxed_in": "r²SCAN", "starting_structure": "a measured one from the Crystallography Open Database"}, "notes_on_the_results": {"notes": ["Band gap: those U's give 1.49 eV (Quantum ESPRESSO, which checks it, gives 1.52 eV). It is indirect, and the least direct one is 1.91 eV. In plain PBEsol, on the same structure, the gap is 1.10 eV."]}, "run_times": {"this_calculation": ["Octopus, PBEsol ACBN0 self-consistent DFT+U ground state with a second run without U (8 atoms, 32 k-points, 40×32×40 real-space grid): 15 min on 16 vCPUs (AMD EPYC)."]}}